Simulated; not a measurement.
{"formula": "InIrF6", "space_group": "C2/m", "property": "band gap under pressure", "method": {"name": "r²SCAN+rVV10, from cells of slightly less and more volume with the shape and atoms relaxed, at 0 K", "program": "dft", "known_error": "In our tests of r²SCAN on nine mostly stiff crystals without moments, the gap's dE/d ln V was on average 1.0 eV from the measured one and its dE/dP 7 meV per GPa, though a soft crystal's error per GPa can be many times that."}, "notes": ["Its molecules, chains or layers are only weakly bound to one another, so the modulus, and any slope per GPa, is rough.", "The slopes leave out spin–orbit coupling, which can change them.", "The remaining notes are on the crystal's structure and ground state.", "In our tests on compounds of Rh, Ir, Pd, Pt or Au with oxygen or a halogen, the gap in r²SCAN+rVV10 was typically 30 to 50% narrower than HSE06's, which may itself be too wide.", "With spin–orbit coupling a gap in r²SCAN+rVV10 is usually too narrow, so it needn't be nearer the real one than the gap without."], "caution": "Some of these results are doubtful; see the notes after them.", "structure": {"cell": {"a": 5.175, "b": 8.023, "c": 5.163, "beta": 102.35}, "sites": [["In", "2a", 0, 0, 0], ["Ir", "2d", 0, 0.5, 0.5], ["F", "4i", 0.2193, 0, 0.7115], ["F", "8j", 0.2213, 0.3426, 0.7598]], "relaxed_in": "r²SCAN+rVV10", "starting_structure": "a calculated one from the Alexandria database"}, "values": {"gap_slope_with_pressure_meV_per_GPa": 3.1, "gap_slope_with_log_volume_eV": -0.12, "least_direct_gap_slope_with_log_volume_eV": -0.12, "hydrostatic_bulk_modulus_GPa": 39.6}, "ground_state": {"method": "r²SCAN+rVV10", "program": "dft", "energy_above_hull_meV_per_atom": 77, "band_gap_eV": 2.1, "band_gap_with_spin_orbit_eV": 1.84, "magnetic_order": "none"}, "notes_on_the_results": {"notes": ["With 2% less and more volume (steps of 0.02 in ln V), and the shape and atoms relaxed, the pressure changes by +0.86 and −0.72 GPa, which is a bulk modulus of 39.6 GPa. Each 1% of volume changes a by 0.17%, b by 0.76% and c by 0.11%, and the angles too.", "The r²SCAN+rVV10 gap changes by +3 meV when squeezed and by −2 meV when stretched, so dE/d ln V is −0.12 eV and dE/dP is 3.1 meV per GPa.", "The gap stays direct, so the least direct gap has nearly the same slope.", "A slope of under 1 eV in the volume is within the method's error, so even its sign is unsure."]}, "run_times": {"this_property": ["r²SCAN+rVV10 relaxation in a fixed cell, 9 runs (8 atoms, 392 k-points): from 7 s (1 step) to 15 s (5 steps) on 16 vCPUs, summing to 93 s.", "r²SCAN+rVV10 single point with band energies, 3 runs (8 atoms, 96 k-points): from 10 s (bands at 78 k-points) to 10 s (bands at 83 k-points) on 4 vCPUs (AMD EPYC), summing to 30 s.", "Together these used 27 vCPU-minutes."]}}